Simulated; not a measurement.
{"formula": "Li4Be3(PO4)3Cl", "space_group": "P-43n", "property": "Seebeck coefficient against doping and temperature", "of": {"carriers": "holes"}, "method": {"name": "Boltzmann equation at a constant relaxation time, on HSE06's bands with spin–orbit coupling, as our own script fitted them to its levels and r²SCAN's", "program": "The DFT code and BoltzTraP2 26.3.1", "known_error": "In our only tests with gaps over 1 eV in r²SCAN, on three oxides and TiCoSb, whose gaps reach 2.2 eV, it fell short of all 14 measured coefficients, typically by a third."}, "notes": ["BoltzTraP2 interpolated the bands from 18 k-points that symmetry leaves distinct, and misses further points near the edges by about 3 meV.", "Each mass is that of one parabolic band with as many holes and the same conductivity or Seebeck coefficient.", "While one sign of carrier conducts, the coefficient depends on how the relaxation time changes with energy, and not on its length. The second set of values has scattering in proportion to the density of states, which in doped crystals missed measurements by more, nearly always falling short, and sometimes had the wrong sign.", "Doping only moves the Fermi level in the static crystal's bands, which is crude at 10²¹ per cm³. Phonon drag and polarons are left out, and whether the crystal can be so doped or so heated isn't calculated.", "The remaining notes are on the crystal's structure and ground state.", "The gap in r²SCAN is typically 20 to 30% too narrow, by our tests."], "caution": "Some of these results are doubtful; see the notes after them.", "structure": {"cell": {"a": 8.013}, "sites": [["Li", "8e", 0.1745, 0.1745, 0.1745], ["Be", "6c", 0.25, 0.5, 0], ["P", "6d", 0.25, 0, 0.5], ["O", "24i", 0.085, 0.3649, 0.6434], ["Cl", "2a", 0, 0, 0]], "relaxed_in": "r²SCAN", "starting_structure": "a measured one from the Crystallography Open Database"}, "values": {"net_doping_per_cm3": [1e+18, 1e+19, 1e+20, 1e+21], "seebeck_coefficient_microvolt_per_K": {"300 K": [746, 548, 351, 162], "600 K": [857, 659, 461, 268], "900 K": [926, 728, 530, 335]}, "seebeck_coefficient_with_scattering_by_density_of_states_microvolt_per_K": {"300 K": [689, 491, 293, 99], "600 K": [804, 606, 408, 215], "900 K": [888, 689, 492, 299]}, "conductivity_over_relaxation_time_1e18_per_ohm_m_s": {"300 K": [0.0027, 0.027, 0.26, 2.0], "600 K": [0.0011, 0.011, 0.11, 0.97], "900 K": [0.00079, 0.0079, 0.079, 0.76]}, "fermi_level_below_the_valence_band_top_eV": {"300 K": [-0.18, -0.12, -0.06, 0.0], "600 K": [-0.43, -0.31, -0.19, -0.07], "900 K": [-0.69, -0.52, -0.34, -0.15]}, "conductivity_mass_in_electron_masses": {"300 K": [11, 11, 11, 14], "600 K": [26, 26, 27, 29], "900 K": [36, 36, 36, 37]}, "seebeck_mass_in_electron_masses": {"300 K": [7.1, 7.1, 7.1, 6.8], "600 K": [8.4, 8.4, 8.4, 8.5], "900 K": [9.5, 9.5, 9.5, 9.7]}, "highest_power_factor_over_relaxation_time_1e10_W_per_m_K2_s": {"300 K": 5.5, "600 K": 7.0, "900 K": 8.5}, "doping_at_that_power_factor_per_cm3": {"300 K": 7e+20, "600 K": 1e+21, "900 K": 1e+21}, "seebeck_coefficient_at_that_power_factor_microvolt_per_K": {"300 K": 192, "600 K": 268, "900 K": 335}, "gap_of_these_bands_eV": 8.14}, "ground_state": {"method": "r²SCAN", "program": "dft", "energy_above_hull_meV_per_atom": 0, "magnetic_order": "none"}, "notes_on_the_results": {"notes": ["The holes are so heavy that they may hop rather than move in bands, which the calculation assumes.", "The bands are r²SCAN's, corrected by a fit to HSE06's own levels at 21 k-points. Near the edges the fit misses a point that is left out of it by about 11 meV, on average.", "The bands have a gap of 8.14 eV, against a gap of 7.07 eV in r²SCAN with spin–orbit coupling.", "Within 0.3 eV of their top, the valence bands have maxima at Γ (one valley, shared by 2 bands), at Γ (one valley, 0.05 eV lower), at M (3 valleys, in one spin–orbit branch, 0.06 eV lower), at R (one valley, shared by 2 bands, 0.08 eV lower) and further off at other points. Near the valence band's top the fit misses one of HSE06's own levels by 198 meV, so a valley there may be only the fit's, and the holes' masses and coefficients may be well off. Valleys with a barrier of under 15 meV between them count as one. Where the coupling parts the spins, a valley that is named for a point may lie beside it.", "The highest power factor is sought among the dopings of 10¹⁷ to 10²¹ per cm³ that give the coefficient the carriers' own sign, and leave the Fermi level within 0.5 eV of the gap. At 600 and 900 K it is still rising at one of those limits."]}, "run_times": {"this_property": ["r²SCAN+SOC single point with band energies, 3 runs (46 atoms, 3×3×3 k-mesh): from 21 s (bands at 4 k-points) to 2.0 min (bands at 36 k-points) on 16 vCPUs (Intel Xeon), summing to 3.2 min.", "Gaussian-process model of a hybrid's correction to the bands, 3 runs: 2 s each on 4 vCPUs (AMD EPYC), summing to 6 s.", "HSE06+SOC single point with band energies, 2 runs (46 atoms, 2×2×2 k-mesh, light settings): 5.4 min (bands at 8 k-points) and 5.5 min (bands at 9 k-points) on 32 vCPUs (Intel Xeon).", "BoltzTraP2, band interpolation and Boltzmann transport (46 atoms, 52 bands, 18 irreducible k-points): 6 s on 4 vCPUs (AMD EPYC).", "BoltzTraP2, band interpolation and search for valleys (46 atoms, 52 bands, 18 irreducible k-points): 3 s on 4 vCPUs (AMD EPYC).", "Together these used 6.7 vCPU-hours."]}}